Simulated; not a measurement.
{"material": "amorphous In₆₂Zn₂₄Al₁₄ oxide", "family": "amorphous oxide semiconductors", "design": {"base": "In", "second": "Al", "second_percent": 14, "third": "Zn", "third_percent": 24, "fourth": null, "fourth_percent": 0}, "nominal_atomic_percent": {"Al": 5.88, "In": 26.05, "O": 57.98, "Zn": 10.08}, "method": "One cell of this glass, which learned potentials quenched from the melt and DFT then relaxed. One cell's values scatter about the glass's. Springs kept the hot anions from pairing. So fast a quench leaves more disorder than a real glass has, and the composition may really crystallise or unmix. VASP then calculated the cells in r²SCAN+rVV10 at one k-point, without spin. A cell counts as relaxed if no force is over 0.15 eV/Å. A learned potential proposes how the ions follow a strain or a field, and directions in which it slides are pinned. That can leave one cell's modulus a fifth too high. The moduli are Voigt's averages, an upper bound. Neighbours are counted within 1.32 times the cation's usual distance to its three nearest anions, and their means are over the cations. The mean bond length averages each kind of bond's median. The formation energy is from the elements' crystals and molecules, whose runs had their own cutoff and k-meshes, with no correction. The electrons' responses are plain r²SCAN's. ε∞ is from our DFT code, by perturbation theory on a 3×3×3 mesh, with the cells as VASP had relaxed them. The ions' part of κ is VASP's, with Born charges from a finite field at one k-point. The spectrum is VASP's, of independent electrons on a 3×3×3 mesh, with the empty bands raised by HSE06's shift. Tauc's line is fitted where α is 30,000 to 200,000 per cm, and no gap is given where it ends well below the cells' lowest transitions. The index is at 633 nm, from our DFT code's ε∞, with that spectrum's dispersion.", "check_against_measurements": {"summary": "Against measurements on dense films and bulk glasses of oxides and oxynitrides, this method's mean error, and its root-mean-square error in a change, were: density 1% low and 5% (45 cases); Young's modulus 18% low and 21% (29 cases); index 1% high and 3% (34 cases); dielectric constant κ 3% low and 37% (76 cases); Tauc gap 13% low and 23% (31 cases, and 1 with no value). Over amorphous materials of all sorts, they were 1% high and 2% for 50 bond lengths, and 1% high and 13% for 53 coordination numbers. No formation energy or thermal conductivity was compared. Those cases had ε∞ from VASP's finite field at one k-point, so the index and κ with our DFT code's ε∞ haven't been compared with measurements.", "properties": {"density": {"bar": "met", "least_change_taken_as_resolved": "12%"}, "Young's modulus": {"bar": "missed, with an error in a change of 21% (23% among films), against a bar of 11% and 64% for predicting no change", "least_change_taken_as_resolved": "26%"}, "refractive index": {"bar": "missed, with an error in a change of 4.1% among films, against a bar of 3.5% and 19% for predicting no change", "least_change_taken_as_resolved": "7%"}, "dielectric constant κ": {"bar": "missed, with an error in a change of 37% (45% among films), against a bar of 15% and 90% for predicting no change", "least_change_taken_as_resolved": "57%"}, "mean bond length": {"bar": "missed, with an error in a change of 2.7% among films, against a bar of 2% and 22% for predicting no change", "least_change_taken_as_resolved": "4%"}, "mean coordination number": {"bar": "missed, with an error in a change of 13% (15% among films), against a bar of 10% and 69% for predicting no change", "least_change_taken_as_resolved": "17%"}}}, "atoms_in_the_cell": {"Al": 6, "In": 26, "O": 58, "Zn": 10}, "density_g_per_cm3": 6.25, "youngs_modulus_gpa": 104.053, "mean_coordination": 5.238, "mean_bond_length_angstrom": 2.097, "formation_energy_ev_per_atom": -1.96, "static_dielectric_constant": 13.627, "refractive_index": 2.102, "bulk_modulus_gpa": 112.992, "shear_modulus_gpa": 38.638, "electronic_dielectric_constant": 4.199, "hse06_gap_between_levels_at_gamma_ev": 2.361, "failures": [], "structure_from_the_learned_potential": {"cubic_cell_side_angstrom": 10.806, "positions_angstrom": {"Al": [[2.92, 1.98, 1.994], [3.673, 0.091, 4.295], [0.122, 6.754, 6.055], [6.836, 1.579, 4.054], [4.874, 2.075, 10.326], [7.589, 8.27, 2.687]], "In": [[0.571, 3.53, 1.484], [10.674, 0.689, 2.731], [4.126, 5.218, 1.388], [0.903, 5.732, 9.484], [10.002, 8.979, 0.347], [0.511, 3.785, 6.884], [7.021, 10.667, 8.623], [1.063, 0.828, 5.992], [6.257, 2.83, 7.257], [10.084, 0.972, 8.857], [6.938, 8.109, 10.571], [4.613, 7.855, 3.94], [0.496, 8.716, 8.228], [9.131, 9.48, 5.698], [3.768, 10.768, 7.515], [9.128, 5.604, 1.59], [3.886, 7.759, 9.617], [2.242, 10.799, 10.663], [1.887, 5.813, 3.892], [6.073, 5.047, 9.656], [3.425, 5.384, 6.893], [3.856, 3.022, 4.789], [6.54, 5.118, 4.536], [7.899, 0.746, 0.765], [6.164, 7.718, 7.306], [8.598, 5.827, 7.516]], "O": [[2.554, 6.385, 10.662], [3.039, 1.812, 6.463], [3.463, 1.076, 9.372], [5.179, 3.666, 0.446], [0.147, 5.234, 2.847], [7.71, 4.618, 0.355], [10.504, 4.762, 0.16], [2.712, 9.051, 8.166], [4.846, 3.185, 8.822], [0.92, 7.523, 4.712], [8.305, 1.395, 7.777], [2.765, 1.502, 3.669], [9.286, 10.396, 1.752], [5.581, 9.022, 9.065], [5.187, 1.029, 4.499], [2.612, 3.709, 1.875], [10.532, 10.353, 7.139], [8.109, 4.675, 3.187], [3.946, 9.643, 3.143], [7.473, 4.125, 8.343], [6.345, 1.105, 10.22], [2.121, 4.418, 8.235], [7.034, 1.82, 2.359], [10.484, 2.423, 5.476], [5.007, 4.172, 6.093], [0.436, 10.26, 9.838], [7.863, 0.329, 4.815], [7.132, 6.271, 6.119], [8.859, 8.439, 3.891], [7.486, 9.377, 6.978], [7.372, 6.814, 8.957], [10.064, 2.609, 2.735], [9.741, 7.717, 6.874], [10.677, 7.534, 9.784], [5.331, 6.623, 0.158], [5.072, 4.219, 3.256], [6.589, 9.349, 1.596], [4.13, 1.177, 1.043], [2.166, 4.298, 5.323], [0.873, 1.949, 7.959], [0.067, 10.431, 4.457], [3.246, 6.714, 2.573], [8.302, 9.79, 10.062], [8.505, 7.556, 1.272], [10.125, 4.705, 8.407], [10.162, 5.209, 5.729], [9.365, 1.967, 10.532], [7.224, 2.898, 5.232], [4.672, 6.391, 8.199], [3.41, 9.174, 0.361], [5.65, 0.759, 7.251], [1.395, 1.33, 1.29], [5.017, 8.874, 5.853], [0.756, 8.817, 1.758], [3.46, 6.739, 5.276], [6.403, 7.111, 3.348], [1.423, 6.846, 7.287], [2.702, 10.199, 5.632]], "Zn": [[2.66, 8.283, 6.177], [6.745, 3.648, 1.811], [2.898, 2.649, 8.282], [8.76, 1.768, 5.958], [4.829, 10.122, 1.462], [10.754, 8.609, 3.451], [2.238, 7.783, 1.262], [9.778, 4.001, 4.126], [6.25, 10.374, 5.738], [8.924, 3.727, 9.819]]}}, "structure_relaxed_by_dft": {"cubic_cell_side_angstrom": 10.79, "positions_angstrom": {"Al": [[2.907, 1.985, 2.002], [3.662, 0.083, 4.293], [0.126, 6.747, 6.037], [6.825, 1.578, 4.036], [4.866, 2.073, 10.319], [7.577, 8.249, 2.691]], "In": [[0.531, 3.487, 1.466], [10.645, 0.685, 2.76], [4.086, 5.211, 1.358], [0.909, 5.714, 9.479], [9.991, 8.969, 0.353], [0.525, 3.778, 6.87], [7.01, 10.659, 8.606], [1.073, 0.822, 5.995], [6.258, 2.824, 7.245], [10.065, 0.966, 8.847], [6.925, 8.102, 10.558], [4.595, 7.832, 3.92], [0.502, 8.705, 8.222], [9.123, 9.473, 5.692], [3.776, 10.749, 7.524], [9.106, 5.591, 1.57], [3.881, 7.75, 9.61], [2.232, 10.78, 10.66], [1.884, 5.772, 3.868], [6.068, 5.044, 9.638], [3.432, 5.373, 6.888], [3.855, 3.012, 4.794], [6.523, 5.107, 4.524], [7.896, 0.755, 0.767], [6.153, 7.715, 7.287], [8.591, 5.828, 7.499]], "O": [[2.563, 6.359, 10.656], [3.04, 1.809, 6.467], [3.46, 1.075, 9.374], [5.155, 3.667, 0.44], [0.143, 5.217, 2.823], [7.69, 4.613, 0.339], [10.486, 4.75, 0.145], [2.703, 9.04, 8.167], [4.851, 3.18, 8.812], [0.933, 7.493, 4.69], [8.289, 1.41, 7.763], [2.745, 1.494, 3.674], [9.272, 10.385, 1.757], [5.562, 9.026, 9.046], [5.178, 1.023, 4.482], [2.583, 3.71, 1.861], [10.518, 10.343, 7.137], [8.086, 4.681, 3.174], [3.919, 9.622, 3.134], [7.473, 4.127, 8.317], [6.335, 1.097, 10.213], [2.128, 4.417, 8.236], [7.016, 1.825, 2.342], [10.49, 2.41, 5.463], [5.01, 4.17, 6.089], [0.429, 10.247, 9.832], [7.864, 0.329, 4.785], [7.12, 6.265, 6.106], [8.842, 8.417, 3.899], [7.482, 9.365, 6.969], [7.369, 6.817, 8.941], [10.009, 2.595, 2.737], [9.738, 7.714, 6.868], [10.683, 7.518, 9.785], [5.325, 6.626, 0.164], [5.039, 4.208, 3.255], [6.585, 9.342, 1.611], [4.12, 1.184, 1.051], [2.161, 4.278, 5.32], [0.871, 1.952, 7.965], [0.077, 10.401, 4.471], [3.242, 6.701, 2.57], [8.294, 9.781, 10.044], [8.495, 7.552, 1.271], [10.124, 4.711, 8.38], [10.15, 5.203, 5.715], [9.36, 1.974, 10.523], [7.215, 2.894, 5.215], [4.672, 6.386, 8.194], [3.409, 9.161, 0.361], [5.647, 0.756, 7.228], [1.38, 1.33, 1.303], [5.009, 8.863, 5.829], [0.766, 8.83, 1.754], [3.463, 6.712, 5.267], [6.39, 7.088, 3.345], [1.429, 6.832, 7.27], [2.699, 10.181, 5.639]], "Zn": [[2.658, 8.262, 6.16], [6.719, 3.658, 1.807], [2.888, 2.646, 8.291], [8.759, 1.771, 5.937], [4.829, 10.117, 1.463], [10.74, 8.583, 3.443], [2.241, 7.78, 1.272], [9.752, 4.008, 4.116], [6.253, 10.354, 5.712], [8.913, 3.727, 9.786]]}}, "run_times": ["r²SCAN response to a field in our DFT code, 4 runs (100 atoms): 26 to 29 s each on one H100."]}